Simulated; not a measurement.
{"material": "amorphous Ge₄₉S₅₁", "nominal_atomic_percent": {"Ge": 49.0, "S": 51.0}, "how_its_cells_were_made": "A learned potential (a NEP) cooled 6 melts of about 100 atoms (starting temperature 1200 K) at 0.7 K/ps, under 0.3 GPa, and another, PET-MAD, annealed them. VASP, in r²SCAN+rVV10 without spin, then relaxed each glass's atoms and volume at 0 K. The melts were cooled under a load, which was chosen to bring six trial glasses near their measured densities. So fast a quench leaves more disorder than a real glass has, and the composition may really crystallise or unmix.", "cell": "Number 6 of 6. One cell's values scatter about the glass's.", "atoms_in_the_cell": {"Ge": 49, "S": 51}, "structure": {"method": "A learned potential's quench, last relaxed in r²SCAN+rVV10 by our DFT code.", "cubic_cell_side_angstrom": 13.284, "positions_angstrom": {"Ge": [[2.07, 8.26, 4.63], [7.35, 6.31, 2.61], [1.37, 4.77, 10.93], [1.25, 0.42, 10.92], [6.08, 3.23, 7.96], [0.6, 0.96, 8.6], [2.54, 10.25, 9.99], [10.95, 12.32, 7.02], [4.25, 0.06, 9.44], [8.14, 12.37, 4.96], [7.45, 2.78, 10.22], [5.69, 1.89, 0.33], [2.61, 5.43, 1.16], [4.41, 7.25, 11.42], [1.68, 8.04, 8.94], [6.81, 11.34, 7.98], [8.27, 3.88, 5.3], [9.9, 8.31, 12.34], [4.82, 9.67, 10.91], [11.54, 2.31, 5.03], [7.06, 4.9, 0.55], [1.83, 4.46, 4.74], [11.83, 11.47, 11.21], [0.71, 0.24, 3.1], [12.55, 6.42, 5.29], [9.31, 0.21, 2.2], [4.39, 5.32, 8.12], [3.9, 1.87, 2.09], [2.13, 2.72, 7.37], [10.78, 9.4, 10.25], [4.05, 0.09, 3.92], [11.91, 6.05, 8.94], [10.99, 9.74, 0.82], [9.96, 6.34, 7.37], [10.53, 9.51, 3.33], [9.0, 1.37, 11.61], [1.02, 10.05, 1.57], [6.73, 9.79, 12.74], [0.62, 2.95, 0.74], [8.23, 12.92, 13.2], [6.87, 9.68, 2.26], [1.0, 11.38, 11.51], [10.79, 0.36, 10.23], [4.67, 10.62, 4.95], [12.08, 3.72, 10.96], [6.02, 7.73, 7.07], [9.1, 4.81, 12.46], [9.04, 9.96, 8.45], [4.89, 6.13, 0.36]], "S": [[1.98, 0.45, 4.89], [13.17, 5.31, 7.14], [5.94, 13.03, 13.28], [11.32, 11.88, 0.08], [2.26, 11.12, 0.09], [8.29, 7.74, 8.05], [12.98, 8.71, 0.41], [7.73, 7.84, 12.0], [13.27, 8.53, 5.31], [2.44, 8.57, 2.46], [2.56, 3.77, 12.73], [10.64, 0.0, 5.06], [6.8, 2.32, 5.99], [3.4, 0.94, 11.29], [4.13, 11.38, 2.89], [13.08, 1.68, 12.16], [4.3, 1.59, 7.77], [9.08, 4.25, 7.34], [3.11, 6.41, 5.14], [5.43, 7.48, 2.18], [13.27, 5.33, 3.53], [1.95, 0.93, 1.26], [6.44, 9.31, 5.19], [7.09, 2.96, 1.7], [5.5, 9.48, 8.66], [3.52, 3.94, 2.87], [8.96, 11.2, 2.97], [6.99, 5.66, 4.74], [5.17, 12.64, 5.77], [10.39, 10.2, 6.61], [8.69, 4.73, 10.3], [6.27, 12.65, 9.89], [12.56, 8.38, 9.05], [5.58, 6.06, 9.94], [2.08, 7.01, 11.2], [2.84, 9.88, 5.96], [5.75, 3.24, 11.79], [13.05, 12.25, 7.77], [10.78, 6.24, 12.82], [12.36, 1.67, 2.85], [10.11, 2.84, 12.97], [11.89, 2.11, 9.06], [2.78, 3.94, 9.36], [2.9, 11.91, 8.43], [13.28, 11.36, 3.1], [10.36, 6.77, 5.21], [7.32, 0.47, 3.36], [9.46, 13.11, 8.48], [8.35, 11.09, 11.83], [9.75, 3.29, 3.79], [8.69, 8.12, 2.32]]}}, "density": {"method": "The volume that VASP's r²SCAN+rVV10 gave after the learned potential's quench.", "known_error": "It was about 4% under the measured density in 32 chalcogenide glasses and films.", "g_per_cm3": 3.68}, "thermal_conductivity": {"method": "Calculated by the harmonic theory of Allen and Feldman, in r²SCAN+rVV10 without spin, by our plane-wave PAW DFT code. That relaxed the cell's atoms again at its volume, to 0.003 eV/Å, and found its force constants by perturbation theory, at 300 eV and Γ. They were interpolated to 4×4×4 wavevectors, with the long-ranged forces of the Born charges. A mode's diffusivity sums its couplings to the others by the heat flux, and we gave that sum's delta function a Gaussian's standard deviation of 0.57 meV, which is four spacings of the lower half of the modes. The modes have Bose–Einstein statistics, and the structure is frozen at every temperature. Anharmonicity, the long free paths of sound waves, any electrons' heat and a film's interfaces are left out.", "known_error": "It usually reads low, and it failed its check on changes. For about 35 chalcogenide glasses and films at room temperature, it gave a median of about 0.75 of the measured value, and 0.6 to 1.15 for eight in ten. Most bulk selenides read about 0.7, as did Ge₂Sb₂Te₅, the best-measured film, while one laboratory's films and two Te-rich glasses mostly read high. It followed the changes among bulk Ge–Ga–Se glasses, but among like tellurides it did worse than assuming none. Other temperatures are unchecked, and many such glasses soften or crystallise below 600 K.", "at_300_k_w_per_m_k": 0.275, "along_x_y_and_z_at_300_k_w_per_m_k": [0.29, 0.287, 0.249], "by_temperature_w_per_m_k": {"100 K": 0.223, "150 K": 0.25, "200 K": 0.264, "250 K": 0.271, "300 K": 0.275, "400 K": 0.28, "500 K": 0.282, "600 K": 0.284}}, "dielectric_response": {"method": "Perturbation theory in r²SCAN+rVV10 by our DFT code, on one shifted k-point, with the ions' part from the harmonic modes at Γ. One soft mode can dominate that part in a cell.", "known_error": "These weren't checked against measurements, and defect levels in a quenched cell's gap can inflate them. In 99 chalcogenide cells the electronic constant was a median 6% above that of a method in VASP, and the static one 9%. In this cell, the program warned that the k-points may be too few for this response.", "electronic_dielectric_constant": 9.99, "static_dielectric_constant": 19.4, "mean_born_charges_e": {"Ge": 2.07, "S": -1.99}}, "run_times": ["r²SCAN+rVV10 relaxation, perturbation theory with a field and Allen–Feldman sums in our DFT code (100 atoms): 601 s on 16 vCPUs (AMD EPYC)."]}